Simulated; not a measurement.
{"material": "amorphous Al₇₃Zr₂₇ oxide", "nominal_atomic_percent": {"Al": 27.7, "O": 62.05, "Zr": 10.25}, "how_its_cells_were_made": "The learned potential PET-MAD-S 1.6 cooled 6 melts of about 101 atoms (starting temperature 3400 to 3800 K) at 74 to 84 K/ps, with its pressure corrected to DFT's, to 45% of their starting temperature, and then to 300 K in a few ps. VASP, in r²SCAN+rVV10 without spin, then relaxed each glass's atoms and volume at 0 K. Springs kept the hot anions from pairing. So fast a quench leaves more disorder than a real glass has, and the composition may really crystallise or unmix.", "cells": 6, "density": {"method": "The volume that VASP's r²SCAN+rVV10 gave after the learned potential's quench.", "known_error": "It was 4% from the measured density (root mean square) in 45 oxide glasses and dense films.", "g_per_cm3": 3.98}, "thermal_conductivity": {"method": "Calculated by the harmonic theory of Allen and Feldman, in r²SCAN+rVV10 without spin, by our plane-wave PAW DFT code. That relaxed each cell's atoms again at its volume, to 0.003 eV/Å, and found its force constants by perturbation theory, at 500 eV and Γ. They were interpolated to 4×4×4 wavevectors, with the long-ranged forces of the Born charges. A mode's diffusivity sums its couplings to the others by the heat flux, and we gave that sum's delta function a Gaussian's standard deviation of 1.4 to 1.5 meV, which is four spacings of the lower half of the modes. The modes have Bose–Einstein statistics, and the structure is frozen at every temperature. Anharmonicity, the long free paths of sound waves, any electrons' heat and a film's interfaces are left out.", "known_error": "It usually reads low, and it failed its check on films. For about 55 bulk oxide glasses at room temperature, it gave a median 0.8 of the measured value, and 0.65 to 1.1 for eight in ten. About a quarter of those were measured as diffusivities, which we multiplied by our own heat capacities. For 19 oxide and nitride films the median was 0.8 too, but that range was 0.5 to 1.6, and it predicted the changes between one laboratory's films no better than assuming none. In–Zn and In–Ga–Zn oxides read 0.45 to 0.75, and no oxide of Hf or Zr could be checked. Other temperatures are nearly unchecked, and the cold values can be much lower still, as Si₃N₄'s was at 100 K.", "numerical_tests": "In tests on three to fourteen oxide cells each, other k-points, a higher cutoff or HSE06 moved the value at 300 K by under 2%. Twice the atoms moved Al₂O₃'s by 2%, and SiO₂'s by −1 ± 8%. VASP's force constants, with our own sum, agreed within 3% in two cells.", "cautions": ["Some of these results are doubtful; see the notes after them."], "at_300_k_w_per_m_k": 1.26, "its_standard_error_over_the_cells": 0.04, "by_cell_at_300_k_w_per_m_k": {"1": 1.37, "2": 1.32, "3": 1.28, "4": 1.23, "5": 1.09, "6": 1.25}, "thermal_diffusivity_at_300_k_mm2_per_s": 0.499, "by_temperature_w_per_m_k": {"100 K": 0.498, "150 K": 0.771, "200 K": 0.983, "250 K": 1.14, "300 K": 1.26, "400 K": 1.4, "500 K": 1.49, "600 K": 1.54}, "notes_on_the_results": {"cautions": ["In cell 3, halving or doubling the Gaussian changes the value at 100 K by 11%."]}}, "minimum_thermal_conductivity": {"method": "Cahill and Pohl's formula, for comparison, with the speeds of sound from Voigt's averages of VASP's r²SCAN+rVV10 elastic constants. For those a learned potential proposed how the ions follow a strain.", "known_error": "For about 75 oxides and nitrides, the value at 300 K was a median 1.0 times the measured one, and 0.7 to 1.6 for eight in ten. Such cells' Young's moduli average about a fifth under the measured ones, so the speeds are probably a tenth low.", "longitudinal_and_transverse_speeds_km_per_s": [7.12, 3.87], "at_300_k_w_per_m_k": 1.3, "at_high_temperature_w_per_m_k": 1.7}, "thermodynamics": {"method": "Our harmonic sums over the same r²SCAN+rVV10 modes of our DFT code, at constant volume.", "known_error": "They weren't checked against measurements. They leave out anharmonicity, expansion, the glass transition and the configurational entropy.", "heat_capacity_j_per_g_k": {"100 K": 0.194, "150 K": 0.335, "200 K": 0.457, "250 K": 0.555, "300 K": 0.63, "400 K": 0.733, "500 K": 0.793, "600 K": 0.831}, "vibrational_entropy_at_300_k_j_per_k_and_mole_of_atoms": 14.6, "zero_point_energy_mev_per_atom": 84.4}, "vibrations": {"method": "Our sums over the same harmonic r²SCAN+rVV10 modes and Allen–Feldman diffusivities of our DFT code, with the cells pooled. A participation ratio is 1 where all atoms share a mode's energy equally.", "known_error": "They weren't checked against measurements. In four cells of various glasses, VASP's wavenumbers agreed within about 5 cm⁻¹ (root mean square). So small a cell describes the lowest band poorly, and overstates a localised mode's participation ratio.", "columns": ["per cent of the modes", "their mean diffusivity in mm²/s", "per cent of the conductivity at 300 K", "their mean participation ratio at Γ", "per cent of the infrared intensity at Γ, by the Born charges of every cell"], "by_wavenumber_per_cm": {"0 to 100": [3.4, 1.037, 10.4, 0.22, 0.6], "100 to 200": [12.1, 0.635, 21.7, 0.36, 3.2], "200 to 300": [15.0, 0.537, 21.2, 0.46, 7.4], "300 to 400": [14.9, 0.493, 17.3, 0.48, 13.9], "400 to 500": [13.6, 0.442, 12.3, 0.46, 17.0], "500 to 600": [12.3, 0.374, 8.0, 0.42, 19.5], "600 to 700": [10.9, 0.301, 4.6, 0.36, 17.8], "700 to 800": [8.9, 0.274, 2.7, 0.29, 11.9], "800 to 900": [6.6, 0.253, 1.5, 0.19, 6.8], "900 to 1000": [2.0, 0.167, 0.2, 0.08, 1.6], "1000 to 1100": [0.2, 0.041, 0.0, 0.02, 0.3]}}, "dielectric_response": {"method": "Perturbation theory in r²SCAN+rVV10 by our DFT code, on a shifted 2×2×2 mesh, with the ions' part from the harmonic modes at Γ. One soft mode can dominate that part in a cell, so these are medians over every cell.", "known_error": "These weren't themselves checked against measurements. In 356 oxide cells both constants were a median 2% above those of a method in VASP, whose static constant erred by about 25% against measured oxides. That one was 1.6 to 1.8 times too high for five of nine films with much La or Zr, and only 0.4 to 0.6 of the four highest measured constants, those of Nb₂O₅, SrTa₂O₆, LaLuO₃ and a bismuth borate.", "electronic_dielectric_constant": 3.42, "static_dielectric_constant": 13.0, "mean_born_charges_e": {"Al": 2.9, "O": -2.07, "Zr": 4.74}}, "run_times": ["r²SCAN+rVV10 relaxation, perturbation theory with a field and Allen–Feldman sums in our DFT code, 6 runs (100 to 103 atoms): 352 to 468 s each on 16 vCPUs (AMD EPYC)."]}